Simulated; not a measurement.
{"formula": "Ca2Mn3CuGe4", "space_group": "P-4m2", "property": "magnetic ground state among collinear orders", "method": {"name": "r²SCAN", "program": "dft", "known_error": "On metals of V to Ni other than oxides and halides in our tests, it told rightly whether a magnet has a net moment or is an antiferromagnet in 82 of 96, made strong magnets' net moments 14% too large on average, and gave moments to 13 of 22 that have no magnetic order. Its competing phases and elements may have used any of our builds. Put on one zero, their energies agreed within 0.13 meV per atom in nine of ten, but about one magnetic run in fifty ended in another state."}, "notes": ["The moments are spins alone, and a site's is that within a sphere whose radius is about 0.4 of its atom's shortest bond.", "A label such as Mn1 counts that element's sites, in the structure's order.", "The polarisation is averaged over about 0.1 eV.", "Moments that are too large can reverse the polarisation's sign, as they do in iron.", "In our tests r²SCAN made most magnetic metals' net moments too large, a few by over half. A weak moment can be several times too large, and even a large one may not be real."], "caution": "Some of these results are doubtful; see the notes after them.", "structure": {"cell": {"a": 4.166, "c": 10.684}, "sites": [["Ca", "2g", 0, 0.5, 0.2546], ["Mn", "1a", 0, 0, 0], ["Mn", "1b", 0.5, 0.5, 0], ["Mn", "1c", 0.5, 0.5, 0.5], ["Cu", "1d", 0, 0, 0.5], ["Ge", "2g", 0, 0.5, 0.6274], ["Ge", "2g", 0, 0.5, 0.8641]], "relaxed_in": "r²SCAN", "starting_structure": "a calculated one, made by putting other elements into a structure from the Materials Project or the Crystallography Open Database and relaxing it with the learned potential PET-OMat"}, "values": {"magnetic_order": "ferrimagnetic", "kind_of_order_is_decided_in_this_method": true, "net_moment_μB_per_formula_unit": 3.95, "magnetisation_T": 0.25, "site_moments_μB": {"Mn1": 3.71, "Mn2": -3.68, "Mn3": 3.66, "Ge1": -0.07}, "spin_polarisation_at_fermi_level_percent": 6, "list_of_orders": [{"order": "the ground state's order (spins opposed in all of the Mn1–Mn2 pairs at 2.96 Å and all of the Mn2–Mn3 pairs at 5.34 Å)", "energy_meV_per_magnetic_atom": -150}, {"order": "spins opposed in all of the Mn1–Mn2 pairs at 2.96 Å and half of the Mn2–Mn3 pairs at 5.34 Å", "energy_meV_per_magnetic_atom": -118}, {"order": "spins opposed in all of the Mn1–Mn2 pairs at 2.96 Å and none of the Mn2–Mn3 pairs at 5.34 Å", "energy_meV_per_magnetic_atom": -97}, {"order": "parallel spins", "energy_meV_per_magnetic_atom": 0}]}, "ground_state": {"method": "r²SCAN", "program": "dft", "energy_above_hull_meV_per_atom": 6}, "notes_on_the_results": {"notes": ["By their coarse meshes of k-points, the list's energies can be several meV off.", "Spins are opposed in all of the Mn1–Mn2 pairs at 2.95 Å and in none of the Mn1–Mn1 pairs at 4.17 Å.", "This is the lowest state found from 13 collinear starts. The list's distances and energies, per Mn, are from rougher runs with fewer k-points, on the structure relaxed from parallel spins. With the two compared states relaxed and with the full k-points, this state lies 153 meV per Mn below parallel spins. The list leaves out further states, from −38 up."]}}